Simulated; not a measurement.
{"formula": "CaTa2F11", "space_group": "Ibam", "property": "relaxed structure and formation energy", "method": {"name": "r²SCAN", "program": "dft", "known_error": "On oxides and halides in our tests, it missed measured formation enthalpies by 0.07 eV per atom and volumes by 1% on average. Its competing phases and elements may have used any of our builds. Put on one zero, their energies agreed within 0.13 meV per atom in nine of ten, but about one magnetic run in fifty ended in another state."}, "notes": ["The values with spin–orbit coupling rest on a further run, with no atom moved and the spins started along c. All the others leave it out.", "The hull is built from a list of measured and predicted phases of these elements, in the same method. Most of those were relaxed by a learned potential and then loosely by DFT, which in a few left the potential's cell as it was.", "In our tests the cohesive energies of 22 transition metals missed by 0.4 eV per atom on average, and a compound carries its elements' errors in proportion.", "A label such as F1 counts that element's sites, in the structure's order.", "The formation energy is relative to fcc Ca, bcc Ta and F₂ molecules.", "Our list of phases has no other structure of this formula, so none was compared.", "Without a U, r²SCAN can turn an insulating oxide or halide with moments into a metal.", "r²SCAN can give a metal moments that are too large, or that the real one lacks, and can choose the wrong order."], "caution": "Some of these results are doubtful; see the notes after them.", "structure": {"cell": {"a": 7.634, "b": 9.83, "c": 10.589}, "sites": [["Ca", "4a", 0, 0, 0.25], ["Ta", "8j", 0.135, 0.3192, 0], ["F", "4d", 0.5, 0, 0], ["F", "8j", 0.133, 0.7166, 0], ["F", "16k", 0.098, 0.1866, 0.1338], ["F", "16k", 0.2403, 0.0753, 0.3731]], "relaxed_in": "r²SCAN", "before_relaxation": {"source": "a guess, made by putting other elements into a known structure and scaling its cell", "space_group": "Ibam", "cell": {"a": 8.077, "b": 9.875, "c": 10.479}, "sites": [["Ca", "4a", 0, 0, 0.25], ["Ta", "8j", 0.1505, 0.3173, 0], ["F", "4d", 0.5, 0, 0], ["F", "8j", 0.128, 0.7124, 0], ["F", "16k", 0.0939, 0.1805, 0.1389], ["F", "16k", 0.2256, 0.0748, 0.3649]]}}, "values": {"formation_energy_eV_per_atom": -3.58, "energy_above_hull_meV_per_atom": 47, "cohesive_energy_eV_per_atom": 5.56, "band_gap_eV": 0.0, "states_at_fermi_level_per_eV_per_atom": 0.06, "unenhanced_sommerfeld_coefficient_mJ_per_K2_per_mol_of_atoms": 0.15, "density_g_per_cm3": 5.11, "volume_Å3_per_atom": 14.19, "magnetic_order": "ferromagnetic", "kind_of_order_is_decided_in_this_method": false, "net_moment_μB_per_formula_unit": 1.0, "formation_energy_with_spin_orbit_eV_per_atom": -3.578, "band_gap_with_spin_orbit_eV": 0.0, "states_at_fermi_level_with_spin_orbit_per_eV_per_atom": 0.06, "dimensions_of_bonding": 3, "is_polar": false, "nearest_neighbours_Å": {"Ta–F": 1.95, "Ca–F": 2.33}, "neighbours": {"Ca": "8 F (4 at 2.33 and 4 at 2.37 Å) [CaF₈ square antiprism]", "Ta": "7 F at 1.95 to 2.08 Å", "F1": "2 Ta at 2.05 Å (180° apart)", "F2": "2 Ta at 2.04 and 2.08 Å (160° apart)", "F3": "1 Ta at 1.95 Å and 1 Ca at 2.33 Å", "F4": "1 Ta at 1.95 Å and 1 Ca at 2.37 Å"}, "lowest_mixture_of_other_formulas": [{"formula": "CaTaF7", "space_group": "P2_1/c", "share_of_atoms": 0.643, "formation_energy_eV_per_atom": -3.792, "structure_is_from": "the Materials Project"}, {"formula": "TaF5", "space_group": "C2/m", "share_of_atoms": 0.343, "formation_energy_eV_per_atom": -3.468, "structure_is_from": "the Materials Project"}, {"formula": "Ta", "space_group": "P-42_1m", "share_of_atoms": 0.014, "formation_energy_eV_per_atom": -0.01, "lies_below_the_elements_reference": true, "structure_is_from": "the Materials Project"}], "energy_above_that_mixture_meV_per_atom": 47}, "notes_on_the_results": {"notes": ["DFT reaches this structure both by itself and after a learned potential has taken the relaxation's first steps. No distortion of lower symmetry was looked for, except any that an order of spins or orbitals brings, so the crystal may be unstable against one.", "The states at the Fermi level are averaged over about 0.1 eV. Its bands overlap so little that this average may be what gives it most of them, so they and the Sommerfeld coefficient are only rough.", "Through its 8 F, Ca shares corners with 8 Ta. Through its 7 F, Ta shares corners with 4 Ca and 3 Ta.", "The magnetic order is undecided, since the lowest states are too close to rank with confidence.", "It has no gap, as the valence and conduction bands overlap, by at least 0.03 eV.", "With spin–orbit coupling it has no gap, as the valence and conduction bands, of both spins together, overlap by at least 0.03 eV. Without it there is none, as they overlap by at least 0.03 eV. The two overlaps come from different k-points, so a change in them needn't all be the coupling's."]}, "run_times": {"relaxation_and_ground_state": ["The learned potential PET-MAD, first guess at the structure, which DFT may not use (28 atoms): 20 s on 4 vCPUs (AMD EPYC).", "r²SCAN single point, 3 runs (28 atoms): from 12 s (45 k-points, light settings) to 20 s (3×3×3 k-mesh, spin-polarised) on 4 vCPUs (AMD EPYC), summing to 52 s.", "r²SCAN single point, 12 runs (spin-polarised): from 9 s (28 atoms, 45 k-points, light settings) to 55 s (56 atoms, 128 k-points) on 16 vCPUs (AMD EPYC), summing to 3.7 min.", "r²SCAN relaxation, 2 runs (28 atoms, spin-polarised): 18 s (45 k-points, 5 steps) and 34 s (96 k-points, 6 steps) on 16 vCPUs (AMD EPYC).", "r²SCAN single point with band energies, 4 runs (28 atoms, 256 k-points, spin-polarised): from 28 s (bands at 8 k-points) to 78 s (bands at 131 k-points) on 16 vCPUs (AMD EPYC), summing to 2.8 min.", "r²SCAN single point with density of states (28 atoms, 45 k-points, 360-point k-mesh for the density of states, spin-polarised): 35 s on 16 vCPUs (AMD EPYC).", "r²SCAN+SOC single point with density of states (28 atoms, 45 k-points, 360-point k-mesh for the density of states): 6.6 min on 16 vCPUs (AMD EPYC).", "r²SCAN+SOC single point with band energies (28 atoms, 45 k-points, bands at 17 k-points): 54 s on 16 vCPUs (AMD EPYC).", "Together these used 4.2 vCPU-hours."]}}